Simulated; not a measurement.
{"title": "On bare α-MoO₃(010), BF₃ hands one F to one Mo atom, while the rest of it bonds to an O atom", "sort": "barrier of a ligand's transfer to an oxide", "process": "A model of a step in thermal atomic layer etching. Materials and reagents are varied systematically, so this pair needn't be a known or workable etch.", "equation": "O* + BF₃ → O–BF₂* + F*", "notation": "A star marks what is bound to the surface. Each gas is the one written molecule, though some would condense or form dimers, as those of Al and Ga do strongly.", "surface": "bare α-MoO₃(010). The reacting atom is one of the top Mo atoms, chosen for its low coordination. It starts with 6 O as neighbours. Only paths that hand the ligand to that atom were searched.", "series": [{"series": "On oxides, BF₃ hands one F to a metal atom, while the rest of it bonds to an O atom", "what_changes": "the surface", "here": "bare α-MoO₃(010)"}, {"series": "On bare α-MoO₃(010), a reagent hands one F to one Mo atom, while the rest of it bonds to an O atom", "what_changes": "the reagent", "here": "BF₃"}], "method": {"slab": "The slab was cut from the bulk crystal, with one double layer of octahedra, of which the lower Mo and two in three of their O are held. For this record DFT relaxed all but the 27 held atoms of the slab's 72 (Mo₁₈O₅₄), in a periodic cell of 11.04 by 11.71 Å at 90° (1.29 nm²) that is 22.5 Å high.", "dft": "Plane-wave PAW DFT, with a cutoff of 570 eV (around which the plane waves fade out), the Γ point alone, Gaussian smearing of 0.02 eV and a dipole correction. Each gas is one molecule in a box, at the same cutoff. Structures were converged on r²SCAN+rVV10's own forces, to 0.03 eV/Å unless a doubt says otherwise, by our optimiser, in which a learned potential only chooses the next point. Each energy is then a single point with a search for lower electronic states, magnetic ones included. The values in HSE06-D3(BJ), rev-vdW-DF2, RPBE and ωB97M-V are such single points on r²SCAN+rVV10's structures, and not those methods' own minima or saddles. RPBE has no dispersion term, so can put a state that dispersion binds, as it does a large adsorbed molecule, far too high.", "search": "Paths were searched with the potential PET-MAD (PET-MAD-S 1.6, learned from r²SCAN without spin), with D3(BJ) added. From 24 choices of reacting atoms it relaxed 215 poses with the bonds half made, tried to climb from 32 of them to saddles, and drove the bonds from 20 other starts, and found 18 paths, repeats included. The choices were of these sorts: B goes to a terminal O of the same Mo atom; B goes to a bridging O of the same Mo atom; B goes to a terminal O that isn't bonded to that Mo atom; B goes to a bridging O that isn't bonded to that Mo atom. One of the lowest paths was then tried in DFT. A lower path, or another reaction altogether, may exist. Any barrier between the gas and the path's start wasn't searched for in DFT.", "zero_point_terms": "They are harmonic, from the vibrations of 13 atoms at and around the reacting bonds, with all the others held.", "warnings": "The optimiser's points go through the program's interface for dynamics, which can warn of a trajectory's energy whenever the search jumps to an unrelated structure. A real change of electronic state at a given structure shows against its single point, and is then listed as a doubt."}, "known_errors": ["This sort of step hasn't been checked against measurements on surfaces.", "A search with twice the effort and another seed led DFT to a highest saddle or a product over 0.1 eV lower in 8 of 28 repeated cases (by up to 1.19 eV), and to another sort of outcome in 3. On bare oxides alone, it found a lower one in 4 of 7. A finer k-mesh changed 14 cases' energies by 0.003 eV on average (0.4% of their mean size), and by at most 0.01.", "Molecules and crystals passed our check of the changes between like cases, against measured or tabulated enthalpies, which include the vibrations that these energies lack. r²SCAN+rVV10's mean errors, with their shares of the enthalpies' mean size, were 0.17 eV (5%) for 19 sublimations of halides, 0.10 eV (9%) for 13 gaseous dimers and adducts, 0.31 eV (33%) for 9 gas reactions that each exchange two to four F for Cl (half of it from InF₃ alone) and 0.33 eV (35%) for 4 reactions that form gaseous acetylacetonates. In the first two groups its values mostly lie above the enthalpies. On r²SCAN+rVV10's structures the four shares were 4, 8, 50 and 52% in HSE06-D3(BJ); 11, 10, 39 and 46% in rev-vdW-DF2; 43, 42, 41 and 53% in RPBE; 4, 5, 35 and 24% in ωB97M-V.", "Energies are electronic ones, extrapolated to no smearing, with no zero-point, thermal or entropy terms and no spin–orbit coupling. They hold for this slab and coverage, and the slab's size wasn't varied for this case.", "Products in which the halogen has also taken the site of one of the surface's O weren't sought, so the series leave out the few that turned up. "], "doubts": ["The face's indices are those of the setting Pbnm. The slab is one sheet, which is too thin for a step that removes Mo.", "Some of these results are doubtful; see the notes after them."], "reacting_bonds": {"site_and_mechanism": "B goes to a terminal O that isn't bonded to that Mo atom", "bonds_to_form": ["F76–Mo55", "B73–O67"], "bonds_to_break": ["B73–F76"]}, "outcome": "No saddle was found. The path rose to a shallow minimum 0.79 eV above its start. So as far as it was followed, the step needs only the rise to the path's end.", "values": [{"quantity": "rise with no saddle", "definition": "The energy of the path's end less that of the path's start. r²SCAN+rVV10 found no saddle on the way. The other methods didn't test for one.", "eV": {"r²SCAN+rVV10": 0.79, "HSE06-D3(BJ)": 0.65, "rev-vdW-DF2": 0.79, "RPBE": 0.84, "ωB97M-V": 0.91}, "agreement": "The slab's 4 methods with dispersion span 0.26 eV, or 33% of r²SCAN+rVV10's value.", "zero_point_term_to_add_eV": {"r²SCAN+rVV10": 0.01}}, {"quantity": "largest rise", "definition": "Each method's own largest rise from one state to a later one, between the reactants and the products, among the states that it calculated. In r²SCAN+rVV10 it's from the path's start to the path's end.", "eV": {"r²SCAN+rVV10": 0.79, "HSE06-D3(BJ)": 0.65, "rev-vdW-DF2": 0.79, "RPBE": 1.07, "ωB97M-V": 0.91}, "agreement": "The slab's 4 methods with dispersion span 0.26 eV, or 33% of r²SCAN+rVV10's value.", "zero_point_term_to_add_eV": {"r²SCAN+rVV10": 0.01}}, {"quantity": "adsorption energy", "definition": "The energy of the path's start less that of the reactants apart. It's negative where the gas binds, before it reacts. Only places near the reacting sites were searched.", "eV": {"r²SCAN+rVV10": -0.3, "HSE06-D3(BJ)": -0.18, "rev-vdW-DF2": -0.17, "RPBE": 0.23, "ωB97M-V": -0.26}, "agreement": "The slab's 4 methods with dispersion agree on the sign, and span 0.13 eV, or 43% of r²SCAN+rVV10's value. RPBE, without dispersion, has the opposite sign to r²SCAN+rVV10.", "zero_point_term_to_add_eV": {"r²SCAN+rVV10": 0.02}}, {"quantity": "reaction energy", "definition": "The energy of the path's end less that of the reactants apart. It's negative where the step releases energy. The product is the minimum in which this path ends, and may not be the lowest.", "eV": {"r²SCAN+rVV10": 0.49, "HSE06-D3(BJ)": 0.47, "rev-vdW-DF2": 0.62, "RPBE": 1.07, "ωB97M-V": 0.66}, "agreement": "The slab's 4 methods with dispersion agree on the sign, and span 0.19 eV, or 39% of r²SCAN+rVV10's value. RPBE, without dispersion, has the same sign as r²SCAN+rVV10.", "zero_point_term_to_add_eV": {"r²SCAN+rVV10": 0.03}}], "notes": ["A separate search over sites and conformers found no product of this equation alone that lies more than 0.05 eV below this path's.", "HSE06-D3(BJ)'s values are less sure, since the program warned of the surface before the step, the path's start and the path's end (dispersion reference change).", "D3's coefficients for Mo switch near these structures, by a step of about 0.15 eV for each such atom, so HSE06-D3(BJ)'s values, and any that build on them, are less sure."], "states": {"about": "All of these are r²SCAN+rVV10's, unless a key names another method. An atom's number is its place in the cell, and a bonded neighbour is any atom within about 1.3 times the sum of the covalent radii, which at a saddle can be a mere contact. Energies count from the surface before the step, with any arriving gas far away. Stiff vibrations are the harmonic ones above 1300 cm⁻¹, of the atoms around the reacting bonds alone. A slab's gap and edges are those of the whole thin slab at its k-points, surface states and underside included, so they aren't the material's own. Where a molecule has no bound empty level, its LUMO is a state of its box. The dipole is the whole cell's, and is positive where its positive end is on top.", "in_order": [{"state": "the surface before the step", "is": "a minimum", "bonded_neighbours_Å": {"Mo55": "O64 1.67, O46 1.75, O37 1.93, O43 1.94, O48 2.18, O28 2.40", "O67": "Mo58 1.67"}, "bader_charges_e": {"Mo55": 2.8, "O67": -0.71}, "gap_eV": {"r²SCAN+rVV10": 2.68, "HSE06-D3(BJ)": 3.66}, "band_edges_from_the_vacuum_eV": {"r²SCAN+rVV10": {"highest_filled": -9.24, "lowest_empty": -6.57}, "HSE06-D3(BJ)": {"highest_filled": -9.99, "lowest_empty": -6.33}}, "dipole_e_Å": 0.03}, {"state": "the arriving gas", "is": "a molecule of BF₃", "lengths_Å": {"B73–F76": 1.31}, "stiff_vibrations_per_cm": [1461, 1462], "bonded_neighbours_Å": {"B73": "F75 1.31, F74 1.31, F76 1.31", "F76": "B73 1.31"}, "bader_charges_e": {"B73": 2.51, "F76": -0.84}, "homo_lumo_gap_eV": {"r²SCAN+rVV10": 10.21, "HSE06-D3(BJ)": 11.24}}, {"state": "the path's start", "is": "a minimum", "energy_eV": -0.3, "lengths_Å": {"F76–Mo55": 4.45, "B73–O67": 2.51, "B73–F76": 1.31}, "stiff_vibrations_per_cm": [1416, 1470], "bonded_neighbours_Å": {"Mo55": "O64 1.66, O46 1.75, O43 1.94, O37 1.94, O48 2.19, O28 2.40", "O67": "Mo58 1.68", "B73": "F76 1.31, F74 1.31, F75 1.32", "F76": "B73 1.31"}, "bader_charges_e": {"Mo55": 2.8, "O67": -0.75, "B73": 2.51, "F76": -0.84, "sum over the atoms from the gas": -0.01}, "gap_eV": {"r²SCAN+rVV10": 2.67, "HSE06-D3(BJ)": 3.65}, "dipole_e_Å": 0.01}, {"state": "the path's end", "is": "a minimum", "energy_eV": 0.49, "lengths_Å": {"F76–Mo55": 1.9, "B73–O67": 1.38, "B73–F76": 2.31}, "stiff_vibrations_per_cm": [1306, 1467], "bonded_neighbours_Å": {"Mo55": "O64 1.66, O46 1.74, O43 1.97, O48 2.18, F76 1.90", "O67": "B73 1.38, Mo58 1.84", "B73": "F74 1.31, F75 1.32, O67 1.38", "F76": "Mo55 1.90"}, "bader_charges_e": {"Mo55": 2.8, "O67": -1.28, "B73": 2.5, "F76": -0.65, "sum over the atoms from the gas": 0.18}, "gap_eV": {"r²SCAN+rVV10": 2.6, "HSE06-D3(BJ)": 3.56}, "dipole_e_Å": 0.1, "other_bonds_since_the_reactants": "O28–Mo55 and O37–Mo55 parted"}]}, "structures": {"about": "Positions in Å of the reacting groups and the atoms that hold them, with the vacuum along +z. The minima and saddles are r²SCAN+rVV10's. The slab is periodic in its plane, so two bonded atoms may be printed a cell apart.", "the path's start": "O28 0.92 -0.01 8.18; O37 2.76 -0.01 10.06; O43 -0.93 -0.01 10.03; O46 0.91 2.01 10.34; O48 0.91 -1.89 10.30; Mo55 0.91 0.28 10.57; Mo58 4.60 0.27 10.56; O64 0.87 0.09 12.22; O67 4.61 0.09 12.22; B73 3.45 1.47 13.96; F74 4.56 1.99 14.42; F75 2.82 2.05 12.95; F76 2.90 0.44 14.55", "the path's end": "O28 0.92 -0.03 8.06; O37 2.87 -0.01 9.95; O43 -0.99 -0.02 10.05; O46 1.01 1.86 10.55; O48 0.83 -1.77 10.52; Mo55 0.59 0.29 11.17; Mo58 4.53 0.28 10.42; O64 -0.35 0.66 12.50; O67 4.59 0.05 12.24; B73 3.88 0.40 13.37; F74 3.84 -0.43 14.38; F75 3.40 1.62 13.47; F76 1.97 -0.34 12.31"}, "notes_on_the_results": {"doubts": ["The relaxation of the path's end ran out of steps, with a largest force of 0.04 eV/Å."]}, "run_times": ["search for a molecule's low forms with the learned potential OrbMol-v2 (4 atoms): 14 s on 8 vCPUs (AMD EPYC).", "search for the step's paths with the learned potential PET-MAD and D3(BJ) (76 atoms): 2,115 s on 16 vCPUs (AMD EPYC).", "r²SCAN+rVV10 relaxation, with the learned potential PET-MAD choosing the steps, 12 runs (72 to 76 atoms): 46 to 705 s each on 16 vCPUs (AMD EPYC, Intel Xeon).", "r²SCAN+rVV10 single point, with a search for lower electronic states, 13 runs (72 to 76 atoms): 54 to 218 s each on 16 vCPUs (AMD EPYC, Intel Xeon).", "r²SCAN+rVV10 relaxation of a molecule in the DFT code, with the learned potential PET-MAD choosing the steps (4 atoms): 31 s on 8 vCPUs (AMD EPYC).", "r²SCAN+rVV10 single point of a molecule in the DFT code, with a search for lower electronic states (4 atoms): 25 s on 8 vCPUs (AMD EPYC).", "r²SCAN+rVV10 search for saddles and their ends in the DFT code, with the learned potential PET-MAD choosing the steps (76 atoms): 6,687 s on 16 vCPUs (Intel Xeon).", "search for the lowest product with the learned potential PET-MAD and D3(BJ) (76 atoms): 277 s on 16 vCPUs (Intel Xeon).", "rev-vdW-DF2 single point of a molecule in the DFT code, with a search for lower electronic states (4 atoms): 20 s on 8 vCPUs (AMD EPYC).", "RPBE single point of a molecule in the DFT code, with a search for lower electronic states (4 atoms): 12 s on 8 vCPUs (AMD EPYC).", "HSE06-D3(BJ) single point of a molecule in the DFT code, with a search for lower electronic states (4 atoms): 18 s on 8 vCPUs (AMD EPYC).", "ωB97M-V single point of a molecule in the DFT code, with a search for lower electronic states (4 atoms): 55 s on 8 vCPUs (AMD EPYC).", "rev-vdW-DF2 single point, with a search for lower electronic states (72 atoms): 43 s on 16 vCPUs (AMD EPYC).", "RPBE single point, with a search for lower electronic states (72 atoms): 26 s on 16 vCPUs (AMD EPYC).", "HSE06-D3(BJ) single point, with a search for lower electronic states (72 atoms): 15 s on one H200.", "ωB97M-V single point, with a search for lower electronic states (72 atoms): 29 s on one H100.", "rev-vdW-DF2 single points on 2 structures in the DFT code, with a search for lower electronic states (76 atoms): 74 s on 16 vCPUs (AMD EPYC).", "RPBE single points on 2 structures in the DFT code, with a search for lower electronic states (76 atoms): 40 s on 16 vCPUs (AMD EPYC).", "HSE06-D3(BJ) single points on 2 structures in the DFT code, with a search for lower electronic states (76 atoms): 453 s on 16 vCPUs (AMD EPYC).", "ωB97M-V single points on 2 structures in the DFT code, with a search for lower electronic states (76 atoms): 3,514 s on 16 vCPUs (Intel Xeon).", "r²SCAN+rVV10 force constants by finite differences in the DFT code, 3 runs (72 to 76 atoms): 513 to 1,033 s each on 16 vCPUs (AMD EPYC, Intel Xeon).", "r²SCAN+rVV10 force constants by finite differences in the DFT code (4 atoms): 104 s on 8 vCPUs (AMD EPYC)."]}